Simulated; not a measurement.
{"formula": "Tl3UCl7", "space_group": "P1", "property": "refractive index and optical absorption", "method": {"name": "r²SCAN+U by independent particles, moved to HSE06's gap, without excitons, local fields, phonons or spin–orbit coupling", "program": "dft", "known_error": "We have no test on magnets, and in our tests on 54 other crystals with direct gaps over 1.2 eV, it missed the refractive index measured below the gap by 3% on average."}, "notes": ["In a magnet one shift for all transitions is crude, and those within an ion's own shell, which colour many such crystals, are missing. With Tl and uranium, spin–orbit coupling could lower the edge by anything from almost nothing to about 1.2 eV, and no value from this spectrum is corrected for that. If p, d or f levels of Tl and uranium form a band edge, spin–orbit coupling mixes them, which can brighten a weak or forbidden transition, though not one that parity forbids, and can shrink the spread between polarisations. r²SCAN+U misplaces the f levels of uranium, so the transitions from or to them are unreliable.", "Spin–orbit coupling, which is left out, splits a partly filled f shell, and may change the gap and this spectrum markedly.", "The onsets share the error of HSE06's gap. We have no test on such magnets, and in our tests on four magnetic dioxides of actinides HSE06 missed the measured gap by 0.3 eV on average.", "The remaining notes are on the crystal's structure and ground state.", "The ground state's moments on uranium are the spins alone, without the orbital moments that spin–orbit coupling brings. The real moments on uranium, and their order, may be quite different, or they may vanish.", "An order of f orbitals can distort a crystal far more here than it really does.", "In our tests on UO₂, CeO₂ and CeF₃, the gap in r²SCAN+U was about 1 to 3 eV too narrow (against the measured gaps in Chen and Kaltsoyannis, J. Phys. Chem. C 126, 11426, 2022; Lukens et al., Chemical Science, 2023; and Itoh et al., Journal of Luminescence, 2009).", "With spin–orbit coupling a gap in r²SCAN+U is usually too narrow, so it needn't be nearer the real one than the gap without.", "r²SCAN+U can choose the wrong magnetic order, or give one to a crystal that really has none."], "caution": "Some of these results are doubtful; see the notes after them.", "values": {"refractive_index_at_long_wavelengths": 1.88, "electronic_permittivity": 3.53, "refractive_index_at_589_nm": 1.93, "refractive_index_at_589_nm_by_polarisation": {"at 37° from c": 1.91, "at 36° from a": 1.92, "at 41° from b": 1.95}, "birefringence_at_long_wavelengths": 0.037, "birefringence_at_589_nm": 0.044, "abbe_number": 24, "onset_of_direct_absorption_at_1_per_μm_eV": 3.66, "onset_above_band_gap_eV": 0.72, "onset_of_direct_absorption_at_10_per_μm_eV": 4.84, "direct_absorption_at_589_nm_per_μm": 0, "efficiency_of_an_ideal_solar_cell_0.5_μm_thick_by_direct_absorption_percent": 1.7}, "structure": {"cell": {"a": 7.229, "b": 7.236, "c": 8.265, "alpha": 110.21, "beta": 112.94, "gamma": 97.58}, "sites": [["Tl", "1a", 0, 0, 0], ["Tl", "1a", 0.1228, 0.7182, 0.4065], ["Tl", "1a", 0.7077, 0.273, 0.4064], ["U", "1a", 0.4176, 0.44, 0.8517], ["Cl", "1a", 0.051, 0.1132, 0.6819], ["Cl", "1a", 0.1335, 0.6357, 0.7722], ["Cl", "1a", 0.3561, 0.4394, 0.1513], ["Cl", "1a", 0.3659, 0.1347, 0.4916], ["Cl", "1a", 0.5705, 0.6361, 0.6824], ["Cl", "1a", 0.7008, 0.8063, 0.1549], ["Cl", "1a", 0.727, 0.2924, 0.9891]], "relaxed_in": "r²SCAN+U (U = 1 eV on uranium)", "starting_structure": "a calculated one from the Alexandria database"}, "ground_state": {"method": "r²SCAN+U", "program": "dft", "energy_above_hull_meV_per_atom": 21, "magnetic_order": "ferromagnetic", "kind_of_order_is_decided_in_this_method": false}, "notes_on_the_results": {"notes": ["Every transition is moved up by 1.32 eV, which makes the least direct gap 3.00 eV, as in HSE06. The band gap in HSE06 is 2.94 eV, and without phonons nothing is absorbed between the two.", "The transition across r²SCAN+U's least direct gap, at Γ, is forbidden or nearly so: its Kane energy 2|p|²/m is under 0.01 eV. No transition at that point up to 3.0 eV higher has a mean Kane energy of 1 eV.", "Direct absorption that is under 1 per μm, but can still matter in a thick piece, begins at the least direct gap of 3.00 eV.", "Some polarisation reaches 1 per μm at 3.07 eV, but from 3.13 to 3.65 eV none does, and only at 3.68 eV do they all. The first polarisation lies at 45° from a and the last at 51° from a, 8° apart. In between, the strongest absorption falls back to 0.25 per μm, at 3.48 eV.", "Up to 10 eV, the mean ε₂, smoothed by 0.1 eV, has peaks of 0.48 at 4.1 eV, 1.2 at 5.0 eV and 5.6 at 8.0 eV.", "Sunlight (AM1.5G) offers 2.2 mA/cm² above the band gap of 2.94 eV, of which a film 500 nm thick on a mirror, with no reflection at its front, absorbs 0.7 by direct transitions. With only the radiative loss of a perfect absorber with that gap, a film's efficiency would be 1.7%.", "A weaker band lies below the main absorption, and the onset at 1 per μm may be either's.", "The remaining notes are on the crystal's structure and ground state.", "The crystal's relaxation began in space group Cm with 11 atoms in the primitive cell, and didn't keep that symmetry.", "Started from a learned potential's guess instead, DFT relaxes the crystal into another form, with space group Cm and 33.33 Å³ per atom, which is 9 meV per atom lower, and which the energy above the hull doesn't count.", "The magnetic order is undecided, since the lowest states are too close to rank with confidence. The spins lie 7.2 Å or more apart and hardly couple, so they would be paramagnetic at all but the lowest temperatures.", "The gap depends on the order: in r²SCAN+U and on the same k-points, another state, with opposed spins and no net moment, has a gap that is 0.11 eV wider."]}, "run_times": {"this_property": ["HSE06 single point with band energies, 2 runs (11 atoms, 3×3×3 k-mesh, bands at 7 k-points, spin-polarised): 9.0 to 20 min each on 16 vCPUs (Intel Xeon).", "PBEsol+U single point, 2 runs (11 atoms, 8 k-points, spin-polarised): 14 to 56 s each on 4 vCPUs (Intel Xeon).", "PBEsol+U search for the lowest filling of the orbitals (11 atoms, 8 k-points, spin-polarised, light settings): 68 s on 4 vCPUs (Intel Xeon).", "r²SCAN+U single point with independent-particle optics, 2 runs (11 atoms, 150 k-points, spin-polarised): 4.0 min (1 k-point for the optics, 34 empty bands) and 25 min (74 empty bands, k·p interpolation between the k-points) on 16 vCPUs (Intel Xeon).", "Together these used 16 vCPU-hours."]}}